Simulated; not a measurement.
{"formula": "InSiP3", "space_group": "Pnma", "property": "Seebeck coefficient against doping and temperature", "of": {"carriers": "holes"}, "method": {"name": "Boltzmann equation at a constant relaxation time, on r²SCAN's bands with spin–orbit coupling", "program": "The DFT code and BoltzTraP2 26.3.1", "known_error": "In our tests on 18 doped crystals with gaps under 1 eV in r²SCAN, it missed 76 measured coefficients by 24 μV/K in the median, and nine in ten by under 100. Our checks add no k-points between the lines that a note describes, so a value can occasionally be off by several times what they show, above all where many bands cross near an edge, as in a supercell."}, "notes": ["Each mass is that of one parabolic band with as many holes and the same conductivity or Seebeck coefficient. Those are of the holes alone, and count the undoped crystal's own among them.", "The values without an axis are for grains of all orientations side by side.", "While one sign of carrier conducts, the coefficient depends on how the relaxation time changes with energy, and not on its length. The second set of values has scattering in proportion to the density of states, which in doped crystals missed measurements by more, nearly always falling short, and sometimes had the wrong sign.", "The highest power factor is sought among the dopings of 10¹⁷ to 10²¹ per cm³ that give the coefficient the carriers' own sign, and leave the Fermi level within 0.5 eV of the gap.", "Doping only moves the Fermi level in the static crystal's bands, which is crude at 10²¹ per cm³. Phonon drag and polarons are left out, and whether the crystal can be so doped or so heated isn't calculated."], "caution": "Some of these results are doubtful; see the notes after them.", "values": {"net_doping_per_cm3": [1e+18, 1e+19, 1e+20, 1e+21], "seebeck_coefficient_microvolt_per_K": {"300 K": [211, 262, 96, null], "600 K": [-28, 102, 153, null], "900 K": [-27, 10, 156, null]}, "seebeck_coefficient_with_scattering_by_density_of_states_microvolt_per_K": {"300 K": [189, 229, 78, null], "600 K": [44, 133, 128, null], "900 K": [75, 96, 140, null]}, "seebeck_coefficient_by_axis_microvolt_per_K": {"a": {"300 K": [48, 277, 106, null], "600 K": [-136, 3, 161, null], "900 K": [-102, -67, 142, null]}, "b": {"300 K": [null, 253, 94, null], "600 K": [-154, -18, 146, null], "900 K": [-155, -122, 110, null]}, "c": {"300 K": [355, 258, 91, null], "600 K": [163, 224, 150, null], "900 K": [128, 151, 177, null]}}, "conductivity_over_relaxation_time_1e18_per_ohm_m_s": {"300 K": [0.079, 0.49, 5.2, null], "600 K": [0.97, 1.1, 5.3, null], "900 K": [3.1, 3.1, 5.9, null]}, "conductivity_over_relaxation_time_by_axis_1e18_per_ohm_m_s": {"a": {"300 K": [0.075, 0.37, 4.6, null], "600 K": [1.2, 1.2, 5.0, null], "900 K": [3.9, 3.8, 5.9, null]}, "b": {"300 K": [0.041, 0.21, 2.1, null], "600 K": [0.59, 0.56, 2.2, null], "900 K": [1.9, 1.8, 2.5, null]}, "c": {"300 K": [0.12, 0.88, 8.8, null], "600 K": [1.1, 1.5, 8.9, null], "900 K": [3.5, 3.8, 9.4, null]}}, "undoped_seebeck_coefficient_microvolt_per_K": {"300 K": -75, "600 K": -44, "900 K": -31}, "undoped_seebeck_coefficient_with_scattering_by_density_of_states_microvolt_per_K": {"300 K": -66, "600 K": 31, "900 K": 73}, "undoped_seebeck_coefficient_by_axis_microvolt_per_K": {"a": {"300 K": -253, "600 K": -150, "900 K": -106}, "b": {"300 K": -212, "600 K": -167, "900 K": -159}, "c": {"300 K": 215, "600 K": 152, "900 K": 126}}, "undoped_conductivity_over_relaxation_time_1e18_per_ohm_m_s": {"300 K": 0.068, "600 K": 0.98, "900 K": 3.1}, "undoped_conductivity_over_relaxation_time_by_axis_1e18_per_ohm_m_s": {"a": {"300 K": 0.086, "600 K": 1.3, "900 K": 3.9}, "b": {"300 K": 0.043, "600 K": 0.61, "900 K": 1.9}, "c": {"300 K": 0.073, "600 K": 1.1, "900 K": 3.5}}, "undoped_carriers_of_each_sign_per_cm3": {"300 K": 5.9e+17, "600 K": 8.9e+18, "900 K": 3e+19}, "fermi_level_below_the_valence_band_top_eV": {"300 K": [-0.07, -0.01, 0.1, null], "600 K": [-0.08, -0.05, 0.08, null], "900 K": [-0.07, -0.05, 0.06, null]}, "conductivity_mass_in_electron_masses": {"300 K": [0.59, 0.58, 0.54, null], "600 K": [0.55, 0.55, 0.53, null], "900 K": [0.54, 0.54, 0.53, null]}, "seebeck_mass_in_electron_masses": {"300 K": [0.78, 0.78, 0.74, null], "600 K": [0.73, 0.73, 0.7, null], "900 K": [0.69, 0.69, 0.67, null]}, "highest_power_factor_over_relaxation_time_1e10_W_per_m_K2_s": {"300 K": 5.0, "600 K": 13, "900 K": 21}, "doping_at_that_power_factor_per_cm3": {"300 K": 6e+19, "600 K": 1e+20, "900 K": 3e+20}, "seebeck_coefficient_at_that_power_factor_microvolt_per_K": {"300 K": 130, "600 K": 132, "900 K": 121}, "gap_of_these_bands_eV": 0.17}, "structure": {"cell": {"a": 6.124, "b": 10.182, "c": 6.58}, "sites": [["In", "4a", 0, 0, 0], ["Si", "4c", 0.0005, 0.25, 0.4199], ["P", "4c", 0.1296, 0.25, 0.1011], ["P", "8d", 0.0968, 0.0665, 0.5927]], "relaxed_in": "r²SCAN", "starting_structure": "a calculated one from the Alexandria database"}, "ground_state": {"method": "r²SCAN", "program": "dft", "energy_above_hull_meV_per_atom": 19, "magnetic_order": "none"}, "notes_on_the_results": {"notes": ["The undoped crystal's own electrons and holes change the coefficient by 10 μV/K or more up to 10¹⁸ per cm³ at 300 K, up to 10¹⁹ at 600 K and up to 10²⁰ at 900 K, and the second set's often at heavier doping and lower temperature too. Those values, of which some even have their sign reversed, hang on the gap, and on giving electrons and holes the same relaxation time. r²SCAN usually makes a gap too narrow. HSE06 gives these bands a gap of 0.50 eV.", "The bands have a gap of 0.17 eV, against a gap of 0.17 eV without spin–orbit coupling.", "Within 0.3 eV of their top, the valence bands have maxima at Γ (one valley).", "The sums count the calculated bands' states within 1.2 eV of the band edges, with BoltzTraP2's limit on the Fermi function's argument (fd._FD_XMAX) set to 60. For the second set, our script finds the mean squared velocity at each energy in bins of 0.005 meV, on up to eight randomly shifted k-meshes.", "BoltzTraP2 interpolated the bands from 502 k-points that symmetry leaves distinct, and misses further points near the edges by about 1 meV. The crystal's lattice planes lie up to 10.2 Å apart, so each k-point near a band edge was put on a line of 12 across the zone, at right angles to those planes. As a check, the sums were repeated with lines of half as many, and with a Fourier series that is smoother from one line to the next, and on a coarser mesh of the interpolated bands, each time with other random shifts. That changes the given tables of Seebeck coefficients and conductivities by 3% or less, with a coefficient's size taken as at least 86 μV/K and at most 500. Any that it changes by over 5%, or doesn't give, is null, as is an axis's coefficient wherever its conductivity is. So is any mass or power factor that rests on one, or itself changes by over 10%, or whose best doping isn't settled.", "The undoped values hang on the gap, and the coefficient above all on the assumption that electrons and holes have the same relaxation time. At 600 and 900 K the two sets disagree even in its sign, so the bands alone don't settle it.", "A Seebeck coefficient is also null where the Fermi level would lie over 0.5 eV beyond the gap, which wasn't calculated.", "The remaining notes are on the crystal's structure and ground state.", "In r²SCAN, a gap as narrow as this crystal's is often half the real one, or less."]}, "run_times": {"this_property": ["r²SCAN+SOC single point with band energies, 3 runs (20 atoms, 48 k-points): from 25 s (bands at 24 k-points) to 2.8 min (bands at 149 k-points) on 16 vCPUs, summing to 4.2 min.", "r²SCAN+SOC single point with band energies, 2 runs (20 atoms, 48 k-points): 79 s (bands at 129 k-points) and 1.9 min (bands at 130 k-points) on 16 vCPUs (Intel Xeon).", "BoltzTraP2, band interpolation and Boltzmann transport, 4 runs (20 atoms, 7 bands): from 6 s (427 irreducible k-points) to 17 s (502 irreducible k-points) on 4 vCPUs (Intel Xeon), summing to 35 s.", "BoltzTraP2, band interpolation and search for valleys (20 atoms, 7 bands, 249 irreducible k-points): 2 s on 4 vCPUs (AMD EPYC).", "Together these used 2.0 vCPU-hours."]}}